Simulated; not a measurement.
{"series": "on hydroxylated rutile SnO₂(110), with 4.7 terminal OH and 4.7 bridging OH per nm²: Sn(NMe₂)₃L binds at O–H and loses L as HL", "what_changes": "the ligand L", "about": "These values are gathered from the members' own records, and the series may have further members that aren't given here. A pair of members is compared in the methods that have both. The methods disagree on it if two put it in opposite orders, each by more than any stated margin, and it's otherwise too close to tell if one is within that margin. Signs are counted likewise. A percentage is null where the mean size is within the margin. Agreement between methods doesn't show that they're right.", "quantities": [{"quantity": "the adsorption energy, in eV", "methods_and_checks": ["Plane-wave PAW DFT on slabs in the DFT code, with no zero-point terms. A learned potential proposed the structures, r²SCAN+rVV10 converged them, and any other method is a single point on those. This sort of step missed our check against measurements. Against 4 measured apparent activation energies, of silanes with silica's OH and of water with Al–CH₃, with zero-point terms added, r²SCAN+rVV10 was off by 0.27 eV on average (31% of their mean size), and too low in 2. On the same structures the error was 0.26 eV (30%) in HSE06-D3(BJ), 0.28 eV (33%) in rev-vdW-DF2, 0.48 eV (56%) in RPBE. Of 5 differences over 0.3 eV between those cases, r²SCAN+rVV10 had the right sign in 3, and was off by 0.45 eV (55%) on average. One reference was measured in supercritical CO₂, and one is our slope through two measured rates. No barrier of a metal precursor, or on a nitride, was checked. As a rough test of energies, one molecule's ligand exchanges in r²SCAN+rVV10 released this share of a whole cycle's measured heat, which includes the film's condensation: 72% for Al₂O₃. RPBE has no dispersion term, so can put a state that dispersion binds, as it does a large adsorbed molecule, far too high. The methods' agreement is therefore also counted without it."], "members": [{"member": "Me", "note": "Its own record lists a doubt.", "HSE06-D3(BJ)": -1.05, "rev-vdW-DF2": -0.92, "RPBE": 0.45}, {"member": "iPr", "note": "Its own record lists a doubt.", "HSE06-D3(BJ)": -1.15, "rev-vdW-DF2": -1.05, "RPBE": 0.55}, {"member": "tBu", "note": "Its own record lists a doubt.", "r²SCAN+rVV10": -1.07, "HSE06-D3(BJ)": -1.1, "rev-vdW-DF2": -0.96, "RPBE": 0.46}]}, {"quantity": "the reaction energy, in eV", "methods_and_checks": ["Plane-wave PAW DFT on slabs in the DFT code, with no zero-point terms. A learned potential proposed the structures, r²SCAN+rVV10 converged them, and any other method is a single point on those. This sort of step missed our check against measurements. Against 4 measured apparent activation energies, of silanes with silica's OH and of water with Al–CH₃, with zero-point terms added, r²SCAN+rVV10 was off by 0.27 eV on average (31% of their mean size), and too low in 2. On the same structures the error was 0.26 eV (30%) in HSE06-D3(BJ), 0.28 eV (33%) in rev-vdW-DF2, 0.48 eV (56%) in RPBE. Of 5 differences over 0.3 eV between those cases, r²SCAN+rVV10 had the right sign in 3, and was off by 0.45 eV (55%) on average. One reference was measured in supercritical CO₂, and one is our slope through two measured rates. No barrier of a metal precursor, or on a nitride, was checked. As a rough test of energies, one molecule's ligand exchanges in r²SCAN+rVV10 released this share of a whole cycle's measured heat, which includes the film's condensation: 72% for Al₂O₃. RPBE has no dispersion term, so can put a state that dispersion binds, as it does a large adsorbed molecule, far too high. The methods' agreement is therefore also counted without it."], "members": [{"member": "Me", "note": "Its own record lists a doubt.", "HSE06-D3(BJ)": -1.4, "rev-vdW-DF2": -1.21, "RPBE": 0.46}, {"member": "iPr", "note": "Its own record lists a doubt. In RPBE another of its products lies lower.", "HSE06-D3(BJ)": -1.45, "rev-vdW-DF2": -1.22, "RPBE": 0.27}, {"member": "tBu", "note": "Its own record lists a doubt. In RPBE another of its products lies lower.", "HSE06-D3(BJ)": -1.5, "rev-vdW-DF2": -1.3, "RPBE": 0.03}]}]}